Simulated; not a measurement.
{"material": "Sc(0001) on TiSi₂(001) (C49 structure)", "family": "metal films on ceramics with which they would react", "design": {"metal": "Sc(0001)", "substrate": "C49-TiSi2(001)"}, "interface": "Sc(0001) on TiSi₂(001) (C49 structure)", "metal_structure": "hcp", "model": "A clean film on a clean face, at 0 K. It is strained to a common cell with at least six of its atoms to a layer, and never to a smaller one or a multiple of that, even where the two lattices match, so it usually meets the face at many different sites. The work of adhesion is the work to part them, or twice the metal's surface energy if that is less. The contact angle follows from it by the Young–Dupré equation.", "method": "r²SCAN+rVV10 with PAW at 450 eV, in the DFT code. The learned potential PET-MAD searched for the face's reconstruction and the film's placing, and DFT relaxed the lowest that it found, with the ceramic's lower half held and the film's outer layers rigid. There is no dipole correction. Each material's crystal and surface energy, and an insulator's band edges, were calculated once beforehand, and aren't among this design's timed runs.", "check_against_measurements": {"summary": "This method failed its check. On 45 pairs that would react, changes in the work of adhesion were 1.3 J/m² from those of liquid drops, mostly read at second hand, where 0.45 was allowed and predicting none gives 0.94. Under half of the large changes had the right sign. The drops' works were divided by 0.78, for temperature. A real drop lies on the products of its reaction, while this film lies on the unreacted crystal. The angle was not scored, and the height and any barrier are unchecked.", "properties": {}}, "caution": "Some of these results are doubtful; see the notes after them.", "work_of_adhesion_J_per_m2": 3.0, "work_to_part_J_per_m2": 3.22, "work_to_part_before_sides_relax_J_per_m2": 3.7, "work_to_part_by_PET_MAD_J_per_m2": 3.08, "given_back_as_sides_relax_J_per_m2": {"film": 0.39, "ceramic": 0.09}, "contact_angle_degrees": 0, "metal_surface_energy_J_per_m2": 1.5, "ceramic_surface_energy_mean_of_both_faces_J_per_m2": 1.88, "first_layer_above_highest_ceramic_atom_angstrom": 1.91, "first_layer_to_nearest_ceramic_atom": {"Sc–Ti": {"least_angstrom": 2.8, "mean_angstrom": 3.18, "film_atoms": 12, "film_atoms_near_the_least": 7, "near_means_within_angstrom": 0.35}, "Sc–Si": {"least_angstrom": 2.53, "mean_angstrom": 2.72, "film_atoms": 12, "film_atoms_near_the_least": 12, "near_means_within_angstrom": 0.35}}, "in_the_top_angstrom_of_a_cell_of_the_bare_face": "2 Si and 1 Ti", "area_angstrom2": 118.6, "film_principal_strains": [0.0602, -0.0229], "angle_as_laid_between_film_shortest_in_plane_bond_and_face_shortest_repeat_degrees": 19.2, "k_mesh": [4, 2, 1], "crystals": ["TiSi₂ is indexed in Cmcm, with a = 3.521 Å, b = 13.469 Å, c = 3.562 Å, as DFT relaxed it. It started from the Materials Project's entry mp-1077503, which PET-MAD relaxed first."], "structure_relaxed_by_PET_MAD": {"cell_angstrom": [[-6.07, 3.407, 0.0], [-10.524, -13.628, 0.0], [0.0, 0.0, 30.114]], "elements": ["Ti", "Ti", "Ti", "Ti", "Ti", "Si", "Si", "Si", "Si", "Si", "Si", "Si", "Si", "Si", "Si", "Ti", "Ti", "Ti", "Ti", "Ti", "Si", "Si", "Si", "Si", "Si", "Si", "Si", "Si", "Si", "Si", "Ti", "Ti", "Ti", "Ti", "Ti", "Si", "Si", "Si", "Si", "Si", "Si", "Si", "Si", "Si", "Si", "Ti", "Ti", "Ti", "Ti", "Ti", "Si", "Si", "Si", "Si", "Si", "Si", "Si", "Si", "Si", "Si", "Ti", "Ti", "Ti", "Ti", "Ti", "Si", "Si", "Si", "Si", "Si", "Si", "Si", "Si", "Si", "Si", "Ti", "Ti", "Ti", "Ti", "Ti", "Si", "Si", "Si", "Si", "Si", "Si", "Si", "Si", "Si", "Si", "Sc", "Sc", "Sc", "Sc", "Sc", "Sc", "Sc", "Sc", "Sc", "Sc", "Sc", "Sc", "Sc", "Sc", "Sc", "Sc", "Sc", "Sc", "Sc", "Sc", "Sc", "Sc", "Sc", "Sc", "Sc", "Sc", "Sc", "Sc", "Sc", "Sc", "Sc", "Sc", "Sc", "Sc", "Sc", "Sc", "Sc", "Sc", "Sc", "Sc", "Sc", "Sc", "Sc", "Sc", "Sc", "Sc", "Sc", "Sc"], "positions_angstrom": [[-10.952, -9.877, 5.693], [-10.062, -6.47, 5.693], [-9.171, -3.063, 5.693], [-1.319, 0.344, 5.693], [-8.28, 0.344, 5.693], [-9.478, -12.082, 5.5], [-8.587, -8.675, 5.5], [-7.696, -5.268, 5.5], [-5.915, 1.546, 5.5], [-6.806, -1.861, 5.5], [-12.446, -7.667, 5.622], [-11.555, -4.26, 5.622], [-4.594, -4.26, 5.622], [-13.336, -11.074, 5.622], [-3.703, -0.853, 5.622], [-8.327, -10.563, 7.372], [-7.436, -7.156, 7.372], [-6.545, -3.749, 7.372], [-15.288, -10.563, 7.372], [-5.654, -0.342, 7.372], [-9.936, -8.322, 7.392], [-9.045, -4.915, 7.392], [-8.154, -1.508, 7.392], [-10.826, -11.729, 7.392], [-1.193, -1.508, 7.392], [-12.9, -9.368, 7.321], [-12.009, -5.961, 7.321], [-5.048, -5.961, 7.321], [-3.267, 0.853, 7.321], [-4.157, -2.554, 7.321], [-10.975, -9.87, 9.174], [-10.084, -6.463, 9.174], [-9.194, -3.056, 9.174], [-1.342, 0.351, 9.174], [-8.303, 0.351, 9.174], [-15.385, -8.717, 9.174], [-8.424, -8.717, 9.174], [-7.534, -5.31, 9.174], [-5.752, 1.504, 9.174], [-6.643, -1.903, 9.174], [-12.45, -7.664, 9.174], [-11.56, -4.257, 9.174], [-4.599, -4.257, 9.174], [-13.341, -11.071, 9.174], [-3.708, -0.85, 9.174], [-8.294, -10.568, 10.944], [-7.404, -7.167, 10.931], [-6.51, -3.764, 10.915], [-15.24, -10.564, 10.922], [-5.605, -0.359, 10.9], [-9.992, -8.31, 10.945], [-9.097, -4.892, 10.938], [-8.229, -1.498, 10.917], [-10.867, -11.711, 10.948], [-1.248, -1.498, 10.926], [-12.871, -9.362, 10.957], [-11.986, -5.96, 10.955], [-5.033, -5.974, 10.945], [-3.23, 0.852, 10.932], [-4.137, -2.566, 10.935], [-10.994, -9.878, 12.76], [-10.068, -6.442, 12.723], [-9.212, -3.033, 12.731], [-1.326, 0.331, 12.713], [-8.304, 0.327, 12.686], [-15.439, -8.701, 12.728], [-8.5, -8.687, 12.723], [-7.562, -5.288, 12.687], [-5.734, 1.48, 12.628], [-6.69, -1.881, 12.641], [-12.443, -7.645, 12.795], [-11.572, -4.24, 12.808], [-4.59, -4.268, 12.757], [-13.326, -11.086, 12.766], [-3.659, -0.867, 12.735], [-8.322, -10.508, 14.401], [-7.505, -7.138, 14.39], [-6.529, -3.689, 14.292], [-15.308, -10.625, 14.326], [-5.618, -0.365, 14.277], [-9.982, -8.319, 14.673], [-8.868, -4.819, 14.649], [-7.946, -1.526, 14.666], [-10.624, -11.822, 14.778], [-7.088, 1.736, 14.559], [-13.035, -9.305, 14.527], [-11.943, -5.958, 14.585], [-5.131, -5.986, 14.602], [-3.206, 0.862, 14.547], [-4.17, -2.544, 14.464], [-7.438, 3.336, 16.515], [-10.921, 4.565, 16.683], [-11.933, 1.472, 16.636], [-14.485, 3.775, 16.491], [-12.759, -1.632, 16.729], [-9.258, -2.904, 16.579], [-12.23, -4.529, 16.897], [-15.668, -2.952, 16.606], [-15.307, -6.046, 17.01], [-18.35, -4.319, 16.775], [-18.457, -7.49, 16.652], [-15.026, -9.136, 16.805], [-9.391, 2.551, 19.226], [-12.469, 4.243, 19.373], [-12.082, 0.766, 19.543], [-9.023, -0.925, 19.436], [-14.76, -0.98, 19.398], [-11.658, -2.657, 19.486], [-14.449, -4.298, 19.444], [-17.497, -2.665, 19.472], [-17.329, -6.004, 19.443], [-14.206, -7.694, 19.516], [-20.144, -7.682, 19.414], [-17.069, -9.326, 19.428], [-7.328, 2.445, 22.022], [-10.364, 4.148, 22.022], [-10.094, 0.742, 22.022], [-13.129, 2.445, 22.022], [-12.86, -0.962, 22.022], [-9.825, -2.666, 22.022], [-12.59, -4.369, 22.022], [-15.626, -2.666, 22.022], [-15.356, -6.072, 22.022], [-18.391, -4.369, 22.022], [-18.122, -7.776, 22.022], [-15.087, -9.479, 22.022], [-9.262, 2.445, 24.614], [-12.297, 4.148, 24.614], [-12.028, 0.741, 24.614], [-8.993, -0.962, 24.614], [-14.793, -0.962, 24.614], [-11.758, -2.666, 24.614], [-14.524, -4.369, 24.614], [-17.559, -2.666, 24.614], [-17.29, -6.072, 24.614], [-14.255, -7.776, 24.614], [-20.055, -7.776, 24.614], [-17.02, -9.479, 24.614]]}, "structure_relaxed_by_DFT": {"cell_angstrom": [[-6.07, 3.407, 0.0], [-10.524, -13.628, 0.0], [0.0, 0.0, 30.114]], "elements": ["Ti", "Ti", "Ti", "Ti", "Ti", "Si", "Si", "Si", "Si", "Si", "Si", "Si", "Si", "Si", "Si", "Ti", "Ti", "Ti", "Ti", "Ti", "Si", "Si", "Si", "Si", "Si", "Si", "Si", "Si", "Si", "Si", "Ti", "Ti", "Ti", "Ti", "Ti", "Si", "Si", "Si", "Si", "Si", "Si", "Si", "Si", "Si", "Si", "Ti", "Ti", "Ti", "Ti", "Ti", "Si", "Si", "Si", "Si", "Si", "Si", "Si", "Si", "Si", "Si", "Ti", "Ti", "Ti", "Ti", "Ti", "Si", "Si", "Si", "Si", "Si", "Si", "Si", "Si", "Si", "Si", "Ti", "Ti", "Ti", "Ti", "Ti", "Si", "Si", "Si", "Si", "Si", "Si", "Si", "Si", "Si", "Si", "Sc", "Sc", "Sc", "Sc", "Sc", "Sc", "Sc", "Sc", "Sc", "Sc", "Sc", "Sc", "Sc", "Sc", "Sc", "Sc", "Sc", "Sc", "Sc", "Sc", "Sc", "Sc", "Sc", "Sc", "Sc", "Sc", "Sc", "Sc", "Sc", "Sc", "Sc", "Sc", "Sc", "Sc", "Sc", "Sc", "Sc", "Sc", "Sc", "Sc", "Sc", "Sc", "Sc", "Sc", "Sc", "Sc", "Sc", "Sc"], "positions_angstrom": [[-10.952, -9.877, 5.693], [-10.062, -6.47, 5.693], [-9.171, -3.063, 5.693], [-1.319, 0.344, 5.693], [-8.28, 0.344, 5.693], [-9.478, -12.082, 5.5], [-8.587, -8.675, 5.5], [-7.696, -5.268, 5.5], [-5.915, 1.546, 5.5], [-6.806, -1.861, 5.5], [-12.446, -7.667, 5.622], [-11.555, -4.26, 5.622], [-4.594, -4.26, 5.622], [-13.336, -11.074, 5.622], [-3.703, -0.853, 5.622], [-8.327, -10.563, 7.372], [-7.436, -7.156, 7.372], [-6.545, -3.749, 7.372], [-15.288, -10.563, 7.372], [-5.654, -0.342, 7.372], [-9.936, -8.322, 7.392], [-9.045, -4.915, 7.392], [-8.154, -1.508, 7.392], [-10.826, -11.729, 7.392], [-1.193, -1.508, 7.392], [-12.9, -9.368, 7.321], [-12.009, -5.961, 7.321], [-5.048, -5.961, 7.321], [-3.267, 0.853, 7.321], [-4.157, -2.554, 7.321], [-10.975, -9.87, 9.174], [-10.084, -6.463, 9.174], [-9.194, -3.056, 9.174], [-1.342, 0.351, 9.174], [-8.303, 0.351, 9.174], [-15.385, -8.717, 9.174], [-8.424, -8.717, 9.174], [-7.534, -5.31, 9.174], [-5.752, 1.504, 9.174], [-6.643, -1.903, 9.174], [-12.45, -7.664, 9.174], [-11.56, -4.257, 9.174], [-4.599, -4.257, 9.174], [-13.341, -11.071, 9.174], [-3.708, -0.85, 9.174], [-8.302, -10.569, 10.964], [-7.413, -7.166, 10.944], [-6.522, -3.757, 10.93], [-15.249, -10.563, 10.943], [-5.621, -0.353, 10.918], [-9.977, -8.319, 10.961], [-9.084, -4.893, 10.948], [-8.209, -1.5, 10.932], [-10.85, -11.716, 10.968], [-1.238, -1.5, 10.937], [-12.866, -9.367, 10.974], [-11.979, -5.965, 10.967], [-5.032, -5.975, 10.959], [-3.229, 0.85, 10.955], [-4.141, -2.562, 10.952], [-10.966, -9.891, 12.815], [-10.045, -6.443, 12.754], [-9.192, -3.035, 12.763], [-1.305, 0.326, 12.752], [-8.292, 0.326, 12.716], [-15.436, -8.702, 12.761], [-8.491, -8.694, 12.733], [-7.566, -5.293, 12.7], [-5.757, 1.486, 12.649], [-6.687, -1.873, 12.667], [-12.421, -7.651, 12.833], [-11.555, -4.248, 12.821], [-4.597, -4.271, 12.776], [-13.323, -11.095, 12.808], [-3.656, -0.861, 12.773], [-8.294, -10.51, 14.417], [-7.499, -7.155, 14.407], [-6.545, -3.689, 14.314], [-15.304, -10.636, 14.361], [-5.606, -0.349, 14.32], [-9.949, -8.307, 14.65], [-8.891, -4.836, 14.638], [-7.946, -1.509, 14.678], [-10.58, -11.816, 14.811], [-7.12, 1.745, 14.549], [-13.01, -9.315, 14.555], [-11.911, -5.961, 14.608], [-5.131, -5.982, 14.603], [-3.189, 0.851, 14.582], [-4.22, -2.553, 14.469], [-7.376, 3.318, 16.511], [-10.876, 4.565, 16.75], [-12.092, 1.485, 16.695], [-14.579, 3.818, 16.482], [-12.771, -1.649, 16.751], [-9.261, -2.89, 16.58], [-12.223, -4.529, 16.918], [-15.663, -2.986, 16.594], [-15.304, -6.094, 16.971], [-18.366, -4.302, 16.81], [-18.46, -7.508, 16.685], [-15.006, -9.174, 16.85], [-9.406, 2.622, 19.221], [-12.489, 4.275, 19.364], [-12.092, 0.819, 19.564], [-9.02, -0.869, 19.409], [-14.779, -0.911, 19.389], [-11.653, -2.6, 19.489], [-14.451, -4.246, 19.398], [-17.498, -2.63, 19.469], [-17.328, -5.959, 19.422], [-14.206, -7.636, 19.516], [-20.154, -7.644, 19.448], [-17.086, -9.285, 19.429], [-7.326, 2.419, 21.999], [-10.361, 4.122, 21.999], [-10.092, 0.715, 21.999], [-13.127, 2.419, 21.999], [-12.858, -0.988, 21.999], [-9.823, -2.692, 21.999], [-12.588, -4.395, 21.999], [-15.623, -2.692, 21.999], [-15.354, -6.099, 21.999], [-18.389, -4.395, 21.999], [-18.12, -7.802, 21.999], [-15.084, -9.506, 21.999], [-9.26, 2.419, 24.591], [-12.295, 4.122, 24.591], [-12.026, 0.715, 24.591], [-8.99, -0.988, 24.591], [-14.791, -0.988, 24.591], [-11.756, -2.692, 24.591], [-14.522, -4.395, 24.591], [-17.557, -2.692, 24.591], [-17.287, -6.099, 24.591], [-14.252, -7.802, 24.591], [-20.053, -7.802, 24.591], [-17.018, -9.506, 24.591]]}, "work_of_adhesion_is_capped": "The calculated work to part is larger than the metal's own work of cohesion, so the work of adhesion is the latter. The work to part is the interface's, and a margin of under about 0.1 J/m² doesn't settle which would break first.", "notes_on_the_results": {"warnings": ["The first layer's atoms have moved sideways against one another by 0.9 Å in rms, so that layer has turned or rearranged under the rest of the film, and the results are for that structure. In PET-MAD this placing takes 3.08 J/m² to part, against a median of 3.06 for all 16.", "By PET-MAD's energies of known phases, these two would react, by 0.52 eV an atom. This is their contact before any new phase has grown."]}, "run_times": ["search of a film's placings with PET-MAD (138 atoms): 110 s on 16 vCPUs (AMD EPYC).", "r²SCAN+rVV10 relaxation of a slab, 5 runs (48 to 138 atoms): 44 to 2,493 s each on 16 vCPUs (Intel Xeon)."]}